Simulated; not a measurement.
{"formula": "BaCu4S4", "space_group": "I4/m", "property": "optical response and colour of a metal", "method": {"name": "r²SCAN", "program": "dft", "known_error": "In our tests on 21 metals, its reflectance near 633 nm missed the measured one by 4 percentage points in the median, but by 19 to 28 in copper, TiN and AuAl₂, and in an earlier test by 38 in VN."}, "notes": ["The spectrum is that of independent particles, without local fields or spin–orbit coupling. The free electrons' damping isn't calculated, but taken as 0.1 eV. The transitions between bands are smeared by 0.1 eV, and their lifetimes, which would smooth peaks and dips, are left out.", "A reflectance is a flat surface's at normal incidence, and the colour is that of its mirror reflection in daylight. They and ε are means over polarisations. The film is free-standing and has that mean ε, and the sunlight is AM1.5G. The sphere is far smaller than the wavelength, and a value for a range is a mean over photon energy. The dip is the lowest clear local minimum from 390 to 750 nm, and its place is only rough.", "r²SCAN puts the filled d bands of Cu too high, so any transitions from them begin too low, in a true metal by some tenths of an eV.", "The lowest plasmon is taken as the first energy at which ε₁ rises through zero with an ε₂ under 2, or under 5 if that zero is sharp. The strongest peak of energy loss can lie far higher."], "structure": {"cell": {"a": 9.415, "c": 3.827}, "sites": [["Ba", "2a", 0, 0, 0], ["Cu", "8h", 0.189, 0.3473, 0], ["S", "8h", 0.2308, 0.5843, 0]], "relaxed_in": "r²SCAN", "starting_structure": "a calculated one from the Alexandria database"}, "values": {"unscreened_plasma_energy_of_free_electrons_eV": 2.42, "least_unscreened_plasma_energy_over_polarisations_eV": 1.92, "polarisation_of_plasmon_and_onset": "along c", "lowest_plasmon_eV": 1.73, "interband_onset_eV": null, "width_of_clear_window_above_plasmon_eV": 0.0, "reflectance_percent": {"450 nm": 16, "550 nm": 13, "633 nm": 6, "650 nm": 6}, "permittivity_at_633_nm": {"ε1": 1.9, "ε2": 1.2}, "dip_in_reflectance": {"wavelength_nm": 640, "reflectance_percent": 6}, "interband_ε2": {"0.5 eV": 36, "0.75 eV": 14, "1 eV": 7.5, "1.25 eV": 9.3, "1.5 eV": 4.3, "2 eV": 1.1, "3 eV": 1.8, "5 eV": 5.7}, "colour_CIELAB": {"L*": 41, "a*": -8, "b*": -10, "C*": 13}, "sunlight_absorbed_by_an_opaque_piece_percent": 67, "daylight_through_a_10_nm_film_percent": 83, "width_of_hyperbolic_range_eV": 0.0, "absorption_of_a_small_sphere_in_water_um2_per_um3": {"400 to 700 nm": 8.6, "700 to 1350 nm": 23}, "mean_interband_ε2_from_800_to_2500_nm": 12}, "ground_state": {"method": "r²SCAN", "program": "dft", "energy_above_hull_meV_per_atom": 14, "magnetic_order": "none"}, "notes_on_the_results": {"notes": ["The free electrons' plasma energy is 2.42 eV (1.9 across c and 3.2 along c). The plasmon is given for light polarised along c, where the crystal conducts best. With the transitions between bands, the lowest plasmon lies at 1.73 eV, where that polarisation's ε₁ rises through zero and ε₂, with the free electrons' part, is 1.5. By axis, the lowest plasmons are: 1.80 eV (a zero at 0.25 eV is too damped) across c and 1.73 eV along c.", "Up to 8 eV, the mean ε₂ of the transitions between bands has local peaks of 2.1 at 2.7 eV, 7.8 at 4.5 eV and 7.4 at 5.8 eV. For light polarised along c, the ε₂ of the transitions between bands is already over 1 at 0.3 eV, the lowest energy that is looked at, so no onset is given. But it falls under 1 higher up. Counting only energies below 5 eV, it stays there longest from 1.80 eV, and that stretch ends at 2.39 eV. It is over 1 at the plasmon, so no clear window, in which it would stay under 1, opens there.", "Between 0.5 and 5 eV, a small sphere of it in water absorbs with its most prominent peak at 1.57 eV, where its cross-section for each volume is 44 μm² per μm³ and ε is −2.2 + 2.8i. The sphere's plasmon needs ε₁ near −3.5 and a small ε₂.", "From 0.3 eV, the lowest energy that is looked at, to 0.37 eV, ε₁ is negative for one polarisation and positive for another, and that is the widest of several such stretches. But to count as hyperbolic it has to be larger in size than ε₂ in both, and no such range is 0.05 eV wide. Within that stretch it comes nearest at 0.30 eV, where ε is 5.1 + 67i across c and −84 + 53i along c."]}, "run_times": {"this_property": ["r²SCAN single point with independent-particle optics (9 atoms, 375 k-points, 55 empty bands): 12 min on 4 vCPUs (AMD EPYC)."]}}